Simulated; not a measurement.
{"formula": "LaBiSe3", "space_group": "P2_1/m", "property": "lattice thermal conductivity", "of": {"temperature_K": 600}, "method": {"name": "the phonons' Boltzmann equation with three-phonon, four-phonon and isotope scattering, and wave-like tunnelling between branches, on forces from r²SCAN+rVV10", "program": "The DFT code, phono3py 4.13 and FourPhonon 1.3, with our own scripts for the force constants", "known_error": "In our test of r²SCAN near 300 K on 7 crystals with such strongly damped phonons, it was typically a factor of 1.4 from the measured value, and mostly too low."}, "notes": ["The crystal is taken as perfectly ordered, and any mixing of its elements on one kind of site, as in a solid solution, would usually lower the conductivity, and greatly if their masses differ widely.", "The conductivity is a mean over directions, for the perfect lattice as it is at 0 K, whether or not that survives to this temperature.", "The force constants were fitted to the forces in 142 randomly displaced supercells, with Born charges found by perturbation theory with r²SCAN.", "The strongest bonds set the cubic forces' share, which says little of a loosely held atom.", "The carriers' medians are weighted by the heat that each mode carries, and that of the free path needn't be the product of the other two. These medians follow whichever modes still carry the heat, so more scattering can raise them.", "Branches are counted from the lowest at each wavevector.", "The phonons' mesh has 945 wavevectors, and a listed mode's share of the heat is that of all its equivalent wavevectors together. The modes nearest Γ also stand for the longer waves that the mesh misses, so their shares, and those of the lowest frequencies, depend on the mesh.", "Tunnelling between branches is in the conductivity, and is left out of the shares of the heat and of the medians.", "An element's sites are numbered in the order in which the structure lists them.", "Wavevectors q are in the reciprocal axes of the conventional cell.", "The vibrations are calculated without spin–orbit coupling, which can shift them with such heavy atoms.", "The remaining notes are on the crystal's structure and ground state.", "Without spin–orbit coupling, the gap in r²SCAN+rVV10 of a compound of Pb, Bi or Po can be far wider than the real one, as it is in PbTe and Bi₂Te₃.", "With spin–orbit coupling a gap in r²SCAN+rVV10 is usually too narrow, so it needn't be nearer the real one than the gap without."], "caution": "Some of these results are doubtful; see the notes after them.", "structure": {"cell": {"a": 8.231, "b": 4.204, "c": 8.463, "beta": 93.28}, "sites": [["La", "2e", 0.1234, 0.25, 0.2831], ["Bi", "2e", 0.6529, 0.25, 0.1642], ["Se", "2e", 0.1173, 0.25, 0.899], ["Se", "2e", 0.611, 0.25, 0.821], ["Se", "2e", 0.8148, 0.25, 0.4718]], "relaxed_in": "r²SCAN+rVV10", "starting_structure": "a calculated one from the Alexandria database"}, "values": {"conductivity_W_per_m_K": 0.75, "conductivity_by_axis_W_per_m_K": {"a": 0.53, "b": 0.98, "c": 0.74}, "isotopically_pure_conductivity_W_per_m_K": 0.75, "conductivity_in_100_nm_grains_W_per_m_K": 0.66, "conductivity_by_axis_within_one_100_nm_grain_W_per_m_K": {"a": 0.47, "b": 0.86, "c": 0.65}, "frequency_below_which_heat_is_carried_in_100_nm_grains_cm-1": {"50%": 38, "90%": 122}, "percent_of_heat_by_the_lowest_three_branches_in_100_nm_grains": 59, "lattice_thermal_diffusivity_mm2_per_s": 0.53, "isochoric_heat_capacity_MJ_per_m3_K": 1.41, "heat_carriers": {"median_free_path_nm": 8.3, "median_speed_km_per_s": 1.6, "median_lifetime_ps": 4.6, "percent_of_heat_capacity_that_carries_half_the_heat": 1.1}, "frequency_below_which_heat_is_carried_cm-1": {"50%": 31, "90%": 115}, "percent_of_heat_by_frequency_cm-1": {"0 to 20": 25, "20 to 40": 35, "40 to 60": 15, "60 to 80": 9, "80 to 100": 4, "100 to 120": 4, "120 to 140": 4, "140 to 160": 2, "over 160": 3}, "percent_of_heat_by_branch": {"1": 25, "2": 21, "3": 19, "4": 4, "5": 3, "6": 3, "7 to 30": 25}, "modes_that_carry_the_most_heat": [{"branch": 3, "at": "q = (0, 1/15, 0)", "equivalent_wavevectors": 2, "frequency_cm-1": 20, "speed_km_per_s": 3.8, "lifetime_ps": 15, "percent_of_heat": 2.4}, {"branch": 3, "at": "q = (0, 0, 1/7)", "equivalent_wavevectors": 2, "frequency_cm-1": 21, "speed_km_per_s": 3.7, "lifetime_ps": 14, "percent_of_heat": 2.4}, {"branch": 2, "at": "q = (1/9, 1/15, 0)", "equivalent_wavevectors": 4, "frequency_cm-1": 13, "speed_km_per_s": 1.9, "lifetime_ps": 34, "percent_of_heat": 2.2}, {"branch": 1, "at": "q = (1/9, 1/15, 0)", "equivalent_wavevectors": 4, "frequency_cm-1": 11, "speed_km_per_s": 1.7, "lifetime_ps": 44, "percent_of_heat": 2.2}, {"branch": 3, "at": "q = (1/9, 0, 0)", "equivalent_wavevectors": 2, "frequency_cm-1": 15, "speed_km_per_s": 3.4, "lifetime_ps": 21, "percent_of_heat": 2.1}, {"branch": 1, "at": "q = (0, 1/15, 0)", "equivalent_wavevectors": 2, "frequency_cm-1": 10, "speed_km_per_s": 1.8, "lifetime_ps": 55, "percent_of_heat": 2.0}, {"branch": 3, "at": "q = (0, 1/15, 1/7)", "equivalent_wavevectors": 4, "frequency_cm-1": 28, "speed_km_per_s": 3.5, "lifetime_ps": 8.9, "percent_of_heat": 2.0}, {"branch": 3, "at": "q = (1/9, 0, −1/7)", "equivalent_wavevectors": 2, "frequency_cm-1": 26, "speed_km_per_s": 3.6, "lifetime_ps": 14, "percent_of_heat": 1.7}], "heat_capacity_weighted_anharmonic_linewidth_percent_of_frequency": 6.7, "cubic_forces_at_classical_thermal_displacements_percent_of_harmonic": 28, "four_phonon_percent_of_heat_carrying_phonons_scattering": 11, "tunnelling_percent_of_conductivity": 30}, "ground_state": {"method": "r²SCAN+rVV10", "program": "dft", "energy_above_hull_meV_per_atom": 43, "magnetic_order": "none"}, "notes_on_the_results": {"notes": ["The conductivity would be 9% higher without four-phonon scattering, and unchanged in the relaxation-time approximation.", "Our own correction for the longest sound waves, which phono3py's mesh samples poorly, gives 9% of the conductivity.", "The grains' walls are taken to scatter every phonon. The conductivity in grains includes 0.22 W/(m K) of tunnelling, which was calculated again with the walls' scattering added to the modes' widths. The values by axis within one grain include tunnelling.", "Tunnelling isn't calculated again for the mean values without four-phonon scattering and with one isotope of each element, but is held at 0.22 W/(m K).", "By the fitted force constants, the lowest optical mode at Γ is 41 cm⁻¹, with 62% of its kinetic energy on Bi, 23% on Se (12% on Se2) and 15% on La; and the lowest mode of the waves that double the cell, at q = (1/2, 0, 0), is 23 cm⁻¹, moving the atoms mostly along c, with 45% of its kinetic energy on Se (16% on Se1 and 16% on Se2), 28% on Bi and 27% on La. Under 40 cm⁻¹ the fit can be off by tens of cm⁻¹, and can hide a weak instability. A mode can be low because its atoms are heavy, so these shares needn't show which atom is held most loosely.", "At 600 K its phonons are strongly damped. Heat then also shifts their frequencies, which is left out, and can change the value by a third or more.", "A separate calculation of its harmonic spectrum, by frozen waves, found no imaginary mode at its own wavevectors.", "The remaining notes are on the crystal's structure and ground state.", "Another structure of this formula, one from Alexandria in space group Pnma, lies 22 meV per atom below the crystal."]}, "run_times": {"this_property": ["Drawing of randomly displaced supercells: 1 s on 4 vCPUs (AMD EPYC).", "r²SCAN+rVV10 single point, 146 runs: from 6 s (30 atoms, 2×2×2 k-mesh) to 68 s (50 atoms, 18 k-points) on 16 vCPUs, summing to 45 min.", "r²SCAN DFPT permittivity and Born charges with their ground state (10 atoms, 80 k-points, 396-point k-mesh for the density and further k-points of its own for the field's response): 4.2 min on 16 vCPUs (Intel Xeon).", "phono3py and FourPhonon, phonon Boltzmann transport with three-phonon scattering and randomly sampled four-phonon processes, after a fit of force constants to given forces (10 atoms, 945 three-phonon q-points): 4.6 min on 16 vCPUs (AMD EPYC).", "Together these used 14 vCPU-hours."]}}